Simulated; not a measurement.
{"property": "XPS core-level shifts at a defect", "host": "α-quartz SiO₂", "formula": "SiO2", "space_group": "P3_221", "defect": "N on a site of O next to Sn on a site of Si", "symbol": "N_O–Sn_Si(-1)", "charge": -1, "series": ["Core-level shifts of Sn in α-quartz SiO₂", "Core-level shifts of N in α-quartz SiO₂", "Core-level shifts of the host's atoms around a guest on a site of O next to Sn on a site of Si in α-quartz SiO₂"], "method": "Every value is calculated by DFT, and not measured, in the plane-wave PAW program VASP 6.6.1. The cell has 144 sites, on a lattice from r²SCAN in our DFT code, with one mean-value k-point, a cutoff of 410 eV and the PAW files N, O, Si_GW and Sn_d. The start is the lowest state of this charge in an earlier search of many sites, shapes and spins, in r²SCAN and HSE06. Its relaxation is in the meta-GGA r²SCAN, as a closed shell. That state's bonds, charges and core levels are used to choose at most three atoms, within 5.5 Å of the defect. On that structure, r²SCAN, the screened hybrid HSE06 and the GGA PBEsol give each one's binding energy as the difference of two total energies (ΔSCF), without and with a whole core hole. Its electron leaves the cell, the valence electrons relax, and the atoms and the other core electrons are held. The hole has no spin, and there is no spin–orbit coupling. Such an energy holds a constant of the PAW file, so only its shift is given, from a reference in the same supercell. Our own code aligns each cell with the perfect one by its far atoms' core levels, and takes out the potential of a charged defect's images, as Kumagai and Oba's point charges (Phys. Rev. B 89, 195205) in the crystal's calculated static permittivity. Bader charges are from critic2, with the smooth valence density summed in the whole density's basins, so they can differ from all-electron ones. The warm-ups start from neutral atoms' density, which in a charged cell draws a harmless warning from VASP's mixer (BRMIX).", "definitions": "A positive shift is to a higher binding energy. It's that between two peaks of one sample, with one Fermi level, in the limit of few defects. A defect that moves the Fermi level also moves all the peaks together, which isn't counted. A charged defect's own potential is counted, with no screening by free carriers or by a nearby defect of the other sign. The initial-state part is from the Kohn–Sham core level in the ground state, and the screening part is the rest, which is negative where the electrons screen the hole better than at the reference. The final state is the one that an SCF with a closed shell reached, and there are no satellites, widths or intensities. Few atoms lie beside a dilute defect, so a shift doesn't show that its peak could be seen. A small v is a vacancy.", "lab_check": "This method missed its lab check, whose mark was a mean miss of 25%. On 36 shifts of a host's atom with one or two known bonds changed, r²SCAN's mean miss was 0.63 eV, or 56% of the measured shifts' mean size (59% in HSE06 and 52% in PBEsol). Of the 34 that were measured at 0.3 eV or more, it gave 33 the right sign and 1 almost no shift, but it gave the smaller shift of Si–H in silicon the wrong sign. All are lines of O, C, Si, Ge or As, so no metal's line was checked, and none was measured at a lone defect in a bulk crystal. They are of the same bond at a surface, at an interface or in a film, where its strain, screening and charge differ. Our shift was too large in 13 of the 14 where our defect was charged (mostly O–H), and too small in 15 of the 22 where it was neutral. On 6 shifts between two forms of a guest, mostly in heavily doped or implanted samples, r²SCAN's mean miss was 2.55 eV (89%), with every sign right. Most of that miss is from two shifts in SiO₂ between forms of opposite charge, which it made about 2.5 times too large.", "known_error": "In our tests in r²SCAN, a cell about twice as large moved 35 shifts at 16 charged defects by a mean 0.02 eV (1.5% of their mean size) and at most 0.08, and 12 shifts at 6 neutral ones by a mean 0.04 eV (6%) and at most 0.15, at a deep defect in silicon. A cutoff of 600 eV with harder PAW files for the light elements moved 20 shifts by a mean 0.01 eV (0.7%). Like atoms' core levels in the perfect cells differ by up to 0.04 eV, and mostly by under 0.01, so a shift of under 0.1 eV means little. Searching 61 defects again, with three times the random moves, found a lower state at 7 of their 183 stable charges (4%).", "lines": [{"line": "Sn 3d", "atom": "Sn1", "which": "the defect's own Sn", "neighbours_in_r²SCAN": "1 N at 1.90 Å and 3 O at 1.95 to 1.97 Å", "Bader_charge_in_r²SCAN_e": 2.34, "against": "the line of Sn_Si(0) in the same crystal", "shift_eV": {"r²SCAN": -2.13, "HSE06": -2.16, "PBEsol": -2.05}, "agreement_between_methods": "The three methods agree on the sign. They span 0.11 eV, or 5% of their mean size.", "parts_in_r²SCAN_eV": {"initial_state": -1.94, "screening": -0.19}, "alignment_and_images_included_in_r²SCAN_eV": -0.72, "reference_sites_in_r²SCAN": [{"neighbours": "4 O at 1.91 to 1.92 Å", "Bader_charge_e": 2.53}]}, {"line": "N 1s", "atom": "N2", "which": "the defect's own N", "neighbours_in_r²SCAN": "1 Si at 1.64 Å and 1 Sn at 1.90 Å", "Bader_charge_in_r²SCAN_e": -1.81, "against": "the line of N_O(-1) in the same crystal", "shift_eV": {"r²SCAN": 0.58, "HSE06": 0.61, "PBEsol": 0.61}, "agreement_between_methods": "The three methods agree on the sign. They span 0.03 eV, or 5% of their mean size.", "parts_in_r²SCAN_eV": {"initial_state": 1.08, "screening": -0.5}, "alignment_and_images_included_in_r²SCAN_eV": 0.1, "reference_sites_in_r²SCAN": [{"neighbours": "2 Si at 1.62 Å", "Bader_charge_e": -2.23}]}, {"line": "O 1s", "atom": "O5", "which": "the O whose bonds the defect changes most, or one of several such, which is on or near a site of its own, 2.0 Å from the nearest part of the defect", "neighbours_in_r²SCAN": "1 Si at 1.59 Å and 1 Sn at 1.96 Å", "Bader_charge_in_r²SCAN_e": -1.47, "against": "the line of O in the perfect crystal", "shift_eV": {"r²SCAN": -2.04, "HSE06": -2.02, "PBEsol": -1.99}, "agreement_between_methods": "The three methods agree on the sign. They span 0.05 eV, or 2% of their mean size.", "parts_in_r²SCAN_eV": {"initial_state": -1.42, "screening": -0.62}, "alignment_and_images_included_in_r²SCAN_eV": -0.62, "reference_sites_in_r²SCAN": [{"neighbours": "2 Si at 1.61 to 1.62 Å", "Bader_charge_e": -1.62}]}], "structure_in_r²SCAN": {"shape": "One Sn lies on a 4-fold site of Si, with 1 N at 1.90 Å and 3 O at 1.95 to 1.97 Å. One N lies 0.65 Å from a 2-fold site of O, with 1 Si at 1.64 Å and 1 Sn at 1.90 Å. Those two atoms are 1.90 Å apart.", "largest_force_eV_per_Å": 0.03, "triplet_above_the_closed_shell_at_this_structure_and_k_point_eV": 4.06, "nearest_and_most_shifted_atoms": {"columns": "atom, x, y and z (Å from the defect's middle), Bader charge (e), and initial-state shift (eV; N 1s, O 1s, Si 2p and Sn 3d) from its own site in the perfect crystal, or for one of the defect's own atoms from its reference", "rows": ["Sn1 -0.905 -0.193 -0.223 +2.34 -1.94", "N2 0.905 0.193 0.223 -1.81 +1.08", "Si3 1.546 -0.567 1.528 +3.16 -1.94", "O4 -1.876 1.368 -0.867 -1.48 -1.38", "O5 -2.143 -0.972 1.084 -1.47 -1.42", "O6 -1.183 -1.482 -1.692 -1.47 -1.40", "O7 3.114 -0.869 1.104 -1.62 -1.18", "O8 1.583 0.362 2.890 -1.63 -1.21", "O9 0.859 -1.963 2.081 -1.63 -1.04", "O10 3.395 1.028 -0.908 -1.62 -0.86", "O11 1.464 0.464 -2.738 -1.62 -0.76", "Si12 2.380 1.593 -2.032 +3.23 -0.66", "Si13 3.884 -0.354 -0.223 +3.22 -0.86", "O14 1.442 2.772 -1.448 -1.62 -0.77", "Si15 -0.159 -2.618 -2.148 +3.22 -1.08", "Si16 -3.614 -0.625 1.575 +3.22 -1.06"]}, "references": {"N_O(-1)": "One N lies on a 2-fold site of O, with 2 Si at 1.62 Å.", "Sn_Si(0)": "One Sn lies on a 4-fold site of Si, with 4 O at 1.91 to 1.92 Å."}, "primitive_cell_Å": ["4.9192 0.0000 0.0000", "-2.4596 4.2602 0.0000", "0.0000 0.0000 5.4160"], "supercell_matrix": [[-2, 1, 0], [-2, -3, 0], [2, 1, 2]], "nearest_image_Å": 13}, "run_times": ["r²SCAN relaxation in VASP, with core levels and a triplet's single point, 2 runs (144 atoms): 1,095 to 1,890 s each on 16 vCPUs (AMD EPYC).", "r²SCAN relaxation of the perfect cell in VASP, with core levels and Bader charges (144 atoms): 271 s on 16 vCPUs (Intel Xeon).", "r²SCAN relaxation in VASP, with core levels, a triplet's single point and Bader charges (144 atoms): 1,082 s on 16 vCPUs (AMD EPYC).", "r²SCAN single point in VASP, and its Bader charges in critic2, 4 runs (144 atoms): 145 to 209 s each on 16 vCPUs (AMD EPYC).", "r²SCAN single points without a core hole and with each, in VASP, from a semilocal warm-up, 4 runs (144 atoms): 248 to 569 s each on 16 vCPUs (AMD EPYC, Intel Xeon).", "HSE06 single point without a core hole, in VASP, from a semilocal warm-up, 4 runs (144 atoms): 331 to 880 s each on 16 vCPUs (AMD EPYC, Intel Xeon).", "HSE06 single point with a core hole, in VASP, from a semilocal warm-up, 6 runs (144 atoms): 411 to 1,044 s each on 16 vCPUs (AMD EPYC, Intel Xeon).", "PBEsol single points without a core hole and with each, in VASP, from a semilocal warm-up, 4 runs (144 atoms): 157 to 333 s each on 16 vCPUs (AMD EPYC, Intel Xeon).", "PBEsol single point without a core hole, in VASP, from a semilocal warm-up (144 atoms): 74 s on 16 vCPUs (Intel Xeon)."]}